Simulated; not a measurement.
{"formula": "InGeF7", "space_group": "P2_1", "property": "band gap under pressure", "method": {"name": "r²SCAN, from cells of slightly less and more volume with the shape and atoms relaxed, at 0 K", "program": "dft", "known_error": "In our tests of r²SCAN on nine mostly stiff crystals without moments, the gap's dE/d ln V was on average 1.0 eV from the measured one and its dE/dP 7 meV per GPa, though a soft crystal's error per GPa can be many times that."}, "notes": ["The remaining notes are on the crystal's structure and ground state.", "The gap of a halide in r²SCAN is typically 25 to 35% too narrow, by our tests."], "structure": {"cell": {"a": 5.518, "b": 5.256, "c": 7.898, "beta": 106.35}, "sites": [["In", "2a", 0.1353, 0, 0.2013], ["Ge", "2a", 0.3346, 0.0118, 0.7276], ["F", "2a", 0.0542, 0.209, 0.6897], ["F", "2a", 0.0547, 0.7069, 0.0152], ["F", "2a", 0.144, 0.727, 0.7075], ["F", "2a", 0.2837, 0.0098, 0.4925], ["F", "2a", 0.3962, 0.0305, 0.9561], ["F", "2a", 0.3806, 0.3248, 0.2533], ["F", "2a", 0.484, 0.8016, 0.273]], "relaxed_in": "r²SCAN", "starting_structure": "a guess, made by putting other elements into another crystal's structure, and relaxing or resizing it with learned potentials"}, "values": {"gap_slope_with_pressure_meV_per_GPa": 113, "gap_slope_with_log_volume_eV": -5.75, "least_direct_gap_slope_with_log_volume_eV": -5.75, "hydrostatic_bulk_modulus_GPa": 50.8}, "ground_state": {"method": "r²SCAN", "program": "dft", "energy_above_hull_meV_per_atom": 0, "band_gap_eV": 4.29, "magnetic_order": "none"}, "notes_on_the_results": {"notes": ["With 2% less and more volume (steps of 0.02 in ln V), and the shape and atoms relaxed, the pressure changes by +1.09 and −0.94 GPa, which is a bulk modulus of 50.8 GPa. Each 1% of volume changes a by 0.37%, b by 0.29% and c by 0.48%, and the angles too.", "The r²SCAN gap changes by +114 meV when squeezed and by −116 meV when stretched, so dE/d ln V is −5.75 eV and dE/dP is 113.2 meV per GPa.", "The gap stays direct, so the least direct gap has nearly the same slope."]}, "run_times": {"this_property": ["r²SCAN relaxation in a fixed cell, 9 runs (18 atoms, 180 k-points): from 18 s (2 steps) to 34 s (4 steps) on 16 vCPUs, summing to 4.2 min.", "r²SCAN single point with band energies, 3 runs (18 atoms, 48 k-points, bands at 68 k-points): 11 to 12 s each on 16 vCPUs (AMD EPYC), summing to 34 s.", "Together these used 76 vCPU-minutes."]}}